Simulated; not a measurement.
{"material": "amorphous Ti₀.₇Hf₀.₃O₁.₇₁N₀.₁₉ on 4H-SiC", "family": "amorphous insulators on GaN and silicon carbide", "design": {"channel": "4H-SiC", "host": "Ti", "guest": "Hf", "share": 0.3, "nitrogen": 0.1}, "what": "one cell of amorphous Ti₀.₇Hf₀.₃O₁.₇₁N₀.₁₉", "formula": "Hf11Ti25N6O63", "method": "Quenched from the melt with the learned potential PET-MAD, which also gave the vibrations, and relaxed with its cell in r²SCAN (our DFT code). The gap with vibrations is from one snapshot, so its difference from the gap at rest is noisy. A gap is at Γ. It passes over one filled level for every 20 anions, and up to as many empty ones that are spread over fewer than ten atoms. The number of empty levels that are passed over is 1 in r²SCAN, 1 in HSE06, and in dielectric-dependent PBE0 1 at rest and 3 in the snapshot. So those four gaps may not all end on the same level. With 1 empty level passed over in each, and the same filled ones, the gaps would be 3.04, 4.09, 4.45 and 4.34 eV. Our DFT code is version 0.2.0, and VASP is version 6.6.1, in our patched build r10. PET-MAD gives forces in two ways, as the gradient of its energy and by a quicker direct prediction, which needn't agree with it. This cell was quenched with the gradient, and the glasses in the method's own check against measurements with the direct forces. The optical permittivity is from r²SCAN in VASP.", "check_against_measurements": {"summary": "Barriers for holes were compared with 18 photoemission values from three groups, mostly of simple oxides on GaN. A change of insulator within one group's values was 0.63 eV off, against 1.03 eV for predicting no change, but among the metal oxides alone it was hardly better than predicting no change. Barriers for electrons failed the same check (1.6 eV off, no better than no change), and oxynitrides, the interface's own dipole and the other properties are unchecked.", "properties": {"barrier for holes": {"bar": "missed, with an error in a change of 0.63 eV, where 0.5 was allowed and predicting no change gives 1.03", "least_change_taken_as_resolved": "0.65 eV"}}, "failed": {"barrier for electrons": "an error in a change of 1.63 eV, against a bar of 0.50 and 1.60 for predicting no change"}}, "known_limit": "Against 12 measured cases on GaN and SiC, ten of this method's conduction edges were within about 0.8 eV, as often high as low. MgO's was about 3 eV too low, and that of an oxide of Al and Ti 1.5 eV too high. So a change in the barrier for electrons between insulators was no better than predicting none.", "caveats": ["By our own rule, a cell is partly crystallised if its cations' strongest Bragg peak is over half a perfect crystal's. Glassy ones have 0.15 to 0.4 of it, and some lie between.", "The hybrid's gaps of these glasses can miss those of real films by about 2 eV either way. Silica's is 9.9 eV against a measured 8.9 (Afanas'ev and Stesmans, 2000), and MgO's barriers on GaN are 2.3 eV for holes and 0.1 for electrons, against a measured 1.2 and 2.8 (Supardan and colleagues, 2019)."], "quench_ps": 14.1, "partly_crystallised": false, "density_g_cm3": 5.124, "optical_permittivity_zz": 4.882, "gap_ev": {"r2scan": 3.041, "hse06": 4.091, "dielectric_dependent_pbe0": 4.454, "dielectric_dependent_pbe0_with_vibrations": 4.446}, "cations": {"Hf": {"anions_around": 6.545, "median_bond_angstrom": 2.127}, "Ti": {"anions_around": 5.32, "median_bond_angstrom": 1.925}}, "largest_force_left_ev_angstrom": 0.049, "structure_from_learned_potential": {"lattice_angstrom": [[11.098, 0.0, 0.0], [0.0, 11.098, 0.0], [0.0, 0.0, 11.098]], "sites_fractional": [["Ti", 0.0693, 0.6941, 0.8432], ["O", 0.93, 0.9994, 0.6452], ["Ti", 0.4153, 0.5511, 0.3018], ["Ti", 0.6307, 0.6257, 0.8097], ["Hf", 0.7982, 0.9794, 0.4742], ["O", 0.5674, 0.5272, 0.2421], ["O", 0.9445, 0.3409, 0.9892], ["Ti", 0.7224, 0.9052, 0.1681], ["Ti", 0.3565, 0.6384, 0.7877], ["O", 0.9025, 0.3729, 0.7221], ["Ti", 0.0222, 0.3748, 0.8485], ["O", 0.399, 0.132, 0.346], ["N", 0.5005, 0.9485, 0.7584], ["O", 0.6828, 0.2992, 0.0308], ["O", 0.8447, 0.6387, 0.5919], ["O", 0.1564, 0.2965, 0.4566], ["O", 0.6306, 0.5057, 0.685], ["Hf", 0.0225, 0.618, 0.1425], ["O", 0.9519, 0.8313, 0.851], ["N", 0.7642, 0.722, 0.8033], ["O", 0.6737, 0.704, 0.4203], ["Ti", 0.3024, 0.4541, 0.0549], ["O", 0.767, 0.4664, 0.1632], ["Hf", 0.3171, 0.9706, 0.7062], ["Hf", 0.4747, 0.9752, 0.3485], ["O", 0.5704, 0.7195, 0.6397], ["Ti", 0.1851, 0.85, 0.2849], ["O", 0.7443, 0.4796, 0.4572], ["O", 0.1211, 0.4757, 0.1006], ["O", 0.3875, 0.8847, 0.0007], ["O", 0.1664, 0.916, 0.1337], ["O", 0.02, 0.1837, 0.7836], ["Ti", 0.8821, 0.8041, 0.6913], ["O", 0.2931, 0.1468, 0.7877], ["Hf", 0.2252, 0.4459, 0.5513], ["O", 0.4583, 0.3963, 0.0677], ["O", 0.1958, 0.953, 0.8546], ["Ti", 0.7132, 0.2935, 0.4523], ["Hf", 0.7456, 0.6012, 0.2876], ["O", 0.8882, 0.1582, 0.1386], ["O", 0.876, 0.6538, 0.0392], ["O", 0.062, 0.9516, 0.3315], ["Hf", 0.8752, 0.1832, 0.6679], ["Hf", 0.2777, 0.2535, 0.3208], ["O", 0.7421, 0.1843, 0.7893], ["Ti", 0.3229, 0.7594, 0.5036], ["O", 0.3384, 0.423, 0.3806], ["N", 0.0364, 0.4966, 0.5208], ["Ti", 0.6109, 0.4517, 0.0798], ["O", 0.3807, 0.5271, 0.654], ["O", 0.2658, 0.3123, 0.1522], ["O", 0.956, 0.3494, 0.2493], ["O", 0.4313, 0.6615, 0.4184], ["Ti", 0.1429, 0.1276, 0.8748], ["Ti", 0.2286, 0.8468, 0.9817], ["O", 0.7379, 0.1434, 0.5379], ["O", 0.673, 0.8703, 0.9883], ["N", 0.1772, 0.2957, 0.9266], ["O", 0.333, 0.5786, 0.1612], ["O", 0.8196, 0.972, 0.2919], ["Ti", 0.8263, 0.783, 0.9572], ["O", 0.4872, 0.6992, 0.8594], ["O", 0.5028, 0.311, 0.7997], ["O", 0.3194, 0.7751, 0.6702], ["Ti", 0.6207, 0.2238, 0.8891], ["Ti", 0.5284, 0.931, 0.9266], ["N", 0.1108, 0.1752, 0.2646], ["O", 0.7384, 0.8858, 0.6283], ["O", 0.2187, 0.6227, 0.5018], ["O", 0.7172, 0.2601, 0.2954], ["O", 0.185, 0.0275, 0.5946], ["Ti", 0.4948, 0.3898, 0.6499], ["O", 0.0384, 0.7244, 0.6743], ["Hf", 0.0383, 0.6781, 0.4664], ["Hf", 0.0813, 0.2846, 0.1048], ["O", 0.3288, 0.481, 0.8867], ["Ti", 0.6836, 0.6222, 0.5529], ["N", 0.2336, 0.7132, 0.8685], ["Ti", 0.0161, 0.2499, 0.3781], ["O", 0.8814, 0.9064, 0.0777], ["O", 0.3449, 0.8526, 0.3212], ["O", 0.3492, 0.3131, 0.6218], ["Ti", 0.2921, 0.3261, 0.7993], ["O", 0.0829, 0.1055, 0.0276], ["O", 0.411, 0.9218, 0.5346], ["Ti", 0.8108, 0.2978, 0.1601], ["O", 0.1666, 0.829, 0.4716], ["O", 0.0306, 0.5392, 0.8588], ["O", 0.9226, 0.6258, 0.3122], ["O", 0.8794, 0.306, 0.5092], ["O", 0.964, 0.1052, 0.4582], ["O", 0.7111, 0.7503, 0.1952], ["O", 0.0925, 0.735, 0.0267], ["Hf", 0.9943, 0.0141, 0.1706], ["O", 0.1251, 0.6982, 0.2808], ["O", 0.5756, 0.9705, 0.2028], ["Ti", 0.0578, 0.971, 0.5158], ["O", 0.6174, 0.9545, 0.4561], ["O", 0.6398, 0.54, 0.9513], ["O", 0.553, 0.0934, 0.9513], ["Ti", 0.569, 0.8829, 0.6184], ["O", 0.1631, 0.3949, 0.7182], ["O", 0.9321, 0.8376, 0.4982], ["Ti", 0.8933, 0.4658, 0.5791], ["O", 0.5683, 0.3277, 0.5182]]}, "structure_after_r2scan": {"lattice_angstrom": [[11.357, 0.238, 0.111], [0.238, 11.425, -0.119], [0.111, -0.119, 10.626]], "sites_fractional": [["Ti", 0.0683, 0.6807, 0.8491], ["O", 0.9093, 0.0129, 0.6329], ["Ti", 0.4293, 0.5468, 0.2853], ["Ti", 0.6233, 0.6089, 0.8193], ["Hf", 0.7835, 0.9669, 0.4899], ["O", 0.5889, 0.5597, 0.2391], ["O", 0.9447, 0.3316, 0.9944], ["Ti", 0.7173, 0.9253, 0.1671], ["Ti", 0.362, 0.6529, 0.7681], ["O", 0.9071, 0.379, 0.7122], ["Ti", 0.0267, 0.3736, 0.8377], ["O", 0.3994, 0.1302, 0.3585], ["N", 0.4961, 0.9411, 0.7692], ["O", 0.6898, 0.2976, 0.0215], ["O", 0.8294, 0.6287, 0.599], ["O", 0.174, 0.3102, 0.455], ["O", 0.6221, 0.5, 0.6849], ["Hf", 0.0368, 0.6154, 0.1467], ["O", 0.9351, 0.808, 0.8598], ["N", 0.7556, 0.7015, 0.8291], ["O", 0.696, 0.713, 0.4086], ["Ti", 0.3093, 0.4507, 0.0722], ["O", 0.7755, 0.4639, 0.1577], ["Hf", 0.3179, 0.9705, 0.7085], ["Hf", 0.4658, 0.9738, 0.3556], ["O", 0.5686, 0.7103, 0.6375], ["Ti", 0.1744, 0.86, 0.2885], ["O", 0.7389, 0.4808, 0.4462], ["O", 0.1378, 0.4692, 0.1094], ["O", 0.3849, 0.8794, 0.005], ["O", 0.1587, 0.9156, 0.1273], ["O", 0.0158, 0.1878, 0.7684], ["Ti", 0.8619, 0.7707, 0.7053], ["O", 0.2953, 0.1401, 0.7827], ["Hf", 0.2282, 0.4567, 0.5493], ["O", 0.4624, 0.4096, 0.1451], ["O", 0.1995, 0.9466, 0.8604], ["Ti", 0.7146, 0.2996, 0.4311], ["Hf", 0.7637, 0.6222, 0.2509], ["O", 0.8806, 0.1537, 0.162], ["O", 0.8749, 0.6492, 0.0756], ["O", 0.0478, 0.964, 0.3323], ["Hf", 0.8802, 0.1933, 0.6432], ["Hf", 0.2946, 0.261, 0.3177], ["O", 0.7451, 0.1869, 0.7728], ["Ti", 0.3174, 0.761, 0.4908], ["O", 0.3448, 0.4307, 0.3761], ["N", 0.0382, 0.5009, 0.5136], ["Ti", 0.6172, 0.4401, 0.1013], ["O", 0.3783, 0.5274, 0.6532], ["O", 0.2802, 0.299, 0.1345], ["O", 0.9681, 0.3465, 0.2407], ["O", 0.4289, 0.6632, 0.4114], ["Ti", 0.1346, 0.1246, 0.8577], ["Ti", 0.2346, 0.8382, 0.9806], ["O", 0.7521, 0.1449, 0.5071], ["O", 0.6742, 0.8912, 0.9762], ["N", 0.1633, 0.2826, 0.9116], ["O", 0.3321, 0.5924, 0.1623], ["O", 0.8045, 0.9644, 0.3027], ["Ti", 0.8118, 0.7738, 0.9791], ["O", 0.4836, 0.6818, 0.8673], ["O", 0.5111, 0.3043, 0.7943], ["O", 0.3234, 0.7802, 0.6675], ["Ti", 0.6274, 0.2212, 0.8812], ["Ti", 0.5248, 0.9472, 0.9433], ["N", 0.1326, 0.1823, 0.2643], ["O", 0.7317, 0.8725, 0.6482], ["O", 0.2172, 0.6308, 0.5044], ["O", 0.705, 0.2853, 0.2709], ["O", 0.1635, 0.0128, 0.6258], ["Ti", 0.4984, 0.3903, 0.6484], ["O", 0.025, 0.7046, 0.677], ["Hf", 0.0393, 0.6837, 0.4702], ["Hf", 0.0972, 0.2808, 0.1029], ["O", 0.3382, 0.44, 0.9054], ["Ti", 0.6791, 0.6164, 0.5321], ["N", 0.2317, 0.6967, 0.8648], ["Ti", 0.0366, 0.2612, 0.3812], ["O", 0.8755, 0.9146, 0.0738], ["O", 0.3341, 0.8615, 0.321], ["O", 0.3502, 0.3202, 0.6238], ["Ti", 0.2928, 0.3145, 0.7964], ["O", 0.0734, 0.1082, 0.0199], ["O", 0.4046, 0.9197, 0.5373], ["Ti", 0.8354, 0.3052, 0.1323], ["O", 0.1586, 0.8351, 0.4745], ["O", 0.0281, 0.5331, 0.8807], ["O", 0.9303, 0.6262, 0.3161], ["O", 0.8777, 0.3148, 0.487], ["O", 0.0066, 0.1365, 0.4872], ["O", 0.7115, 0.7697, 0.1628], ["O", 0.0878, 0.7332, 0.0273], ["Hf", 0.9892, 0.0156, 0.1579], ["O", 0.124, 0.7103, 0.2799], ["O", 0.564, 0.9736, 0.1988], ["Ti", 0.0454, 0.9776, 0.5253], ["O", 0.6068, 0.9524, 0.4707], ["O", 0.6235, 0.5204, 0.9617], ["O", 0.5489, 0.1044, 0.9534], ["Ti", 0.5656, 0.8707, 0.6269], ["O", 0.1639, 0.4017, 0.7211], ["O", 0.9284, 0.8351, 0.5049], ["Ti", 0.8948, 0.4676, 0.5642], ["O", 0.5694, 0.3287, 0.5098]]}, "run_times": ["r²SCAN and HSE06 on the channel's crystal in our DFT code (8 atoms): 8 s on 16 vCPUs (Intel Xeon).", "melt and quench of the insulator on the channel with PET-MAD, 10 runs (275 atoms): 586 to 1,307 s each on 16 vCPUs (AMD EPYC, Intel Xeon).", "r²SCAN relaxation of the stack in our DFT code, 10 runs (371 atoms): 174 to 463 s each on 16 vCPUs (AMD EPYC, Intel Xeon).", "melt, quench and vibrations of the glass with PET-MAD, on its energy's gradient, 6 runs (105 atoms): 2,500 to 2,729 s each on 4 vCPUs (Intel Xeon).", "r²SCAN relaxation of the glass in our DFT code, 6 runs (105 atoms): 163 to 326 s each on 16 vCPUs (AMD EPYC).", "levels of the glass in our DFT code, once with HSE06 and twice with dielectric-dependent PBE0, 6 runs (105 atoms): 352 to 493 s each on 16 vCPUs (AMD EPYC)."]}